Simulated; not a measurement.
{"series": "Crystals in Cmcm with 2 La, 2 Pd and 4 X in the primitive cell: Hall coefficients", "what_changes": "the element X, and at times its site or the structure's type", "about": "These values are gathered from the members' own records, and the series may have further members that aren't given here. A pair of members is compared in the methods that have both. The methods disagree on it if two put it in opposite orders, each by more than any stated margin, and it's otherwise too close to tell if one is within that margin. Signs are counted likewise. A percentage is null where the mean size is within the margin. Agreement between methods doesn't show that they're right.", "quantities": [{"quantity": "the mean weak-field Hall coefficient at 295 K, for equal mean free paths, in 1e-10 m³/C", "methods_and_checks": ["Plane-wave PAW DFT, on perfect crystals at zero pressure, some of which may really be disordered, or stable only at another pressure or temperature. The main method is r²SCAN. Every method takes the main one's 0 K lattice. The transport is semiclassical, and the scattering isn't calculated: all states are assumed to have equal paths. The mean is a third of the Hall tensor's trace, and is negative for electrons. Our Hall coefficients missed their lab check, which was fixed beforehand for equal paths. In 15 nonmagnetic compounds at room temperature, two of them silicides and none an aluminide, the main method's differed from the measured ones by a median 59%, with one sign wrong, and 5 of 14 elements' signs were wrong too. For equal times the compounds' differed by 57%, with no sign wrong. With the phonons' own scattering they differed by 39%, with no sign wrong, in the 14 that gave a value. Most of the measurements are of films or were read off figures, and three doubtful ones were left out. Other studies of three of our worst misses, which we looked for only afterwards, differ from those used by up to tenfold and lie nearer to ours, so these figures may overstate our errors up to twofold."], "members": [{"member": "LaMg2Pd (Cmcm)", "note": "In HSE06 the program warned of a possible lower state, with a gap or unpaired spins, though true metals can get that warning too. None was searched for. The mean Hall coefficient's sign depends on the scattering: r²SCAN's for equal paths is the opposite of that for equal times, and so may be wrong. In r²SCAN its ρλ differs 2.9-fold between directions, so a polycrystal's Hall coefficient can lie far from this mean. In LAK the Hall tensor's terms change sharply with energy, which our row of energies may not resolve, so at 295 K it may be 10% off or more.", "r²SCAN": 1.29, "PBEsol": 0.574, "LAK": 0.406, "HSE06": 1.53, "r²SCAN with spin–orbit coupling": 0.801}, {"member": "LaPdCd2 (Cmcm)", "note": "In HSE06 the program warned of a possible lower state, with a gap or unpaired spins, though true metals can get that warning too. None was searched for. For a field along at least one axis, the Hall coefficient's sign depends on the scattering. In r²SCAN its ρλ differs 2.8-fold between directions, so a polycrystal's Hall coefficient can lie far from this mean.", "r²SCAN": 3.59, "PBEsol": 3.52, "LAK": 3.35, "HSE06": 3.35, "r²SCAN with spin–orbit coupling": 3.38}, {"member": "LaPdIn2 (Cmcm)", "note": "In HSE06 the program warned of a possible lower state, with a gap or unpaired spins, though true metals can get that warning too. None was searched for. For a field along at least one axis, the Hall coefficient's sign depends on the scattering.", "r²SCAN": 1.58, "PBEsol": 1.22, "LAK": 1.78, "HSE06": 1.9, "r²SCAN with spin–orbit coupling": 1.68}], "agreement": {"margin": 0.05, "all methods": {"on_each_member's_sign": {"agree": 3, "disagree": 0}, "on_each_pair's_order": {"agree": 3, "disagree": 0}}, "PBEsol against r²SCAN": {"on_each_member's_sign": {"agree": 3, "disagree": 0}, "on_each_pair's_order": {"agree": 3, "disagree": 0}, "mean_difference": -0.382, "mean_absolute_difference_as_percent_of_the_mean_size": 17.7, "mean_absolute_difference_in_changes_between_members_as_percent_of_their_mean_size": 28.1}, "LAK against r²SCAN": {"on_each_member's_sign": {"agree": 3, "disagree": 0}, "on_each_pair's_order": {"agree": 3, "disagree": 0}, "mean_difference": -0.308, "mean_absolute_difference_as_percent_of_the_mean_size": 20.5, "mean_absolute_difference_in_changes_between_members_as_percent_of_their_mean_size": 47.1}, "HSE06 against r²SCAN": {"on_each_member's_sign": {"agree": 3, "disagree": 0}, "on_each_pair's_order": {"agree": 3, "disagree": 0}, "mean_difference": 0.107, "mean_absolute_difference_as_percent_of_the_mean_size": 12.4, "mean_absolute_difference_in_changes_between_members_as_percent_of_their_mean_size": 24.3}, "r²SCAN with spin–orbit coupling against r²SCAN": {"on_each_member's_sign": {"agree": 3, "disagree": 0}, "on_each_pair's_order": {"agree": 3, "disagree": 0}, "mean_difference": -0.2, "mean_absolute_difference_as_percent_of_the_mean_size": 12.4, "mean_absolute_difference_in_changes_between_members_as_percent_of_their_mean_size": 25.6}}}, {"quantity": "the mean weak-field Hall coefficient at 295 K, for equal relaxation times, in 1e-10 m³/C", "methods_and_checks": ["Plane-wave PAW DFT, on perfect crystals at zero pressure, some of which may really be disordered, or stable only at another pressure or temperature. The main method is r²SCAN. Every method takes the main one's 0 K lattice. The transport is semiclassical, and the scattering isn't calculated: all states are assumed to have equal times. The mean is a third of the Hall tensor's trace, and is negative for electrons. Our Hall coefficients missed their lab check, which was fixed beforehand for equal paths. In 15 nonmagnetic compounds at room temperature, two of them silicides and none an aluminide, the main method's differed from the measured ones by a median 59%, with one sign wrong, and 5 of 14 elements' signs were wrong too. For equal times the compounds' differed by 57%, with no sign wrong. With the phonons' own scattering they differed by 39%, with no sign wrong, in the 14 that gave a value. Most of the measurements are of films or were read off figures, and three doubtful ones were left out. Other studies of three of our worst misses, which we looked for only afterwards, differ from those used by up to tenfold and lie nearer to ours, so these figures may overstate our errors up to twofold."], "members": [{"member": "LaMg2Pd (Cmcm)", "note": "In HSE06 the program warned of a possible lower state, with a gap or unpaired spins, though true metals can get that warning too. None was searched for. The mean Hall coefficient's sign depends on the scattering: r²SCAN's for equal paths is the opposite of that for equal times, and so may be wrong. In r²SCAN its ρλ differs 2.9-fold between directions, so a polycrystal's Hall coefficient can lie far from this mean. In LAK the Hall tensor's terms change sharply with energy, which our row of energies may not resolve, so at 295 K it may be 10% off or more.", "r²SCAN": -2.73, "PBEsol": -2.35, "LAK": -3.91, "HSE06": -3.47, "r²SCAN with spin–orbit coupling": -4.27}, {"member": "LaPdCd2 (Cmcm)", "note": "In HSE06 the program warned of a possible lower state, with a gap or unpaired spins, though true metals can get that warning too. None was searched for. For a field along at least one axis, the Hall coefficient's sign depends on the scattering. In r²SCAN its ρλ differs 2.8-fold between directions, so a polycrystal's Hall coefficient can lie far from this mean.", "r²SCAN": 1.85, "PBEsol": 1.16, "LAK": 1.52, "HSE06": 1.52, "r²SCAN with spin–orbit coupling": 2.0}, {"member": "LaPdIn2 (Cmcm)", "note": "In HSE06 the program warned of a possible lower state, with a gap or unpaired spins, though true metals can get that warning too. None was searched for. For a field along at least one axis, the Hall coefficient's sign depends on the scattering.", "r²SCAN": 0.978, "PBEsol": 0.715, "LAK": 0.996, "HSE06": 0.782, "r²SCAN with spin–orbit coupling": 0.871}], "agreement": {"margin": 0.05, "all methods": {"on_each_member's_sign": {"agree": 3, "disagree": 0}, "on_each_pair's_order": {"agree": 3, "disagree": 0}}, "PBEsol against r²SCAN": {"on_each_member's_sign": {"agree": 3, "disagree": 0}, "on_each_pair's_order": {"agree": 3, "disagree": 0}, "mean_difference": -0.191, "mean_absolute_difference_as_percent_of_the_mean_size": 24.0, "mean_absolute_difference_in_changes_between_members_as_percent_of_their_mean_size": 23.4}, "LAK against r²SCAN": {"on_each_member's_sign": {"agree": 3, "disagree": 0}, "on_each_pair's_order": {"agree": 3, "disagree": 0}, "mean_difference": -0.497, "mean_absolute_difference_as_percent_of_the_mean_size": 27.5, "mean_absolute_difference_in_changes_between_members_as_percent_of_their_mean_size": 26.2}, "HSE06 against r²SCAN": {"on_each_member's_sign": {"agree": 3, "disagree": 0}, "on_each_pair's_order": {"agree": 3, "disagree": 0}, "mean_difference": -0.422, "mean_absolute_difference_as_percent_of_the_mean_size": 22.8, "mean_absolute_difference_in_changes_between_members_as_percent_of_their_mean_size": 11.9}, "r²SCAN with spin–orbit coupling against r²SCAN": {"on_each_member's_sign": {"agree": 3, "disagree": 0}, "on_each_pair's_order": {"agree": 3, "disagree": 0}, "mean_difference": -0.499, "mean_absolute_difference_as_percent_of_the_mean_size": 32.3, "mean_absolute_difference_in_changes_between_members_as_percent_of_their_mean_size": 36.9}}}, {"quantity": "the transverse magnetoresistance at 295 K, in 10 T and for a path of 10 nm, in %", "methods_and_checks": ["Plane-wave PAW DFT, on perfect crystals at zero pressure, some of which may really be disordered, or stable only at another pressure or temperature. The main method is r²SCAN. Every method takes the main one's 0 K lattice. The transport is semiclassical, and the scattering isn't calculated: all states are assumed to have equal paths. It's a mean over three axes at right angles, and has no lab check."], "members": [{"member": "LaMg2Pd (Cmcm)", "note": "In HSE06 the program warned of a possible lower state, with a gap or unpaired spins, though true metals can get that warning too. None was searched for.", "r²SCAN": 4.1, "PBEsol": 4.0, "LAK": 4.2, "HSE06": 4.2, "r²SCAN with spin–orbit coupling": 3.8}, {"member": "LaPdCd2 (Cmcm)", "note": "In HSE06 the program warned of a possible lower state, with a gap or unpaired spins, though true metals can get that warning too. None was searched for.", "r²SCAN": 2.8, "PBEsol": 3.0, "LAK": 2.6, "HSE06": 2.7, "r²SCAN with spin–orbit coupling": 2.8}, {"member": "LaPdIn2 (Cmcm)", "note": "In HSE06 the program warned of a possible lower state, with a gap or unpaired spins, though true metals can get that warning too. None was searched for.", "r²SCAN": 1.7, "PBEsol": 1.8, "LAK": 1.6, "HSE06": 1.7, "r²SCAN with spin–orbit coupling": 1.8}], "agreement": {"margin": 0.01, "all methods": {"on_each_member's_sign": {"agree": 3, "disagree": 0}, "on_each_pair's_order": {"agree": 3, "disagree": 0}}, "PBEsol against r²SCAN": {"on_each_member's_sign": {"agree": 3, "disagree": 0}, "on_each_pair's_order": {"agree": 3, "disagree": 0}, "mean_difference": 0.0667, "mean_absolute_difference_as_percent_of_the_mean_size": 4.7, "mean_absolute_difference_in_changes_between_members_as_percent_of_their_mean_size": 12.5}, "LAK against r²SCAN": {"on_each_member's_sign": {"agree": 3, "disagree": 0}, "on_each_pair's_order": {"agree": 3, "disagree": 0}, "mean_difference": -0.0667, "mean_absolute_difference_as_percent_of_the_mean_size": 4.7, "mean_absolute_difference_in_changes_between_members_as_percent_of_their_mean_size": 12.5}, "HSE06 against r²SCAN": {"on_each_member's_sign": {"agree": 3, "disagree": 0}, "on_each_pair's_order": {"agree": 3, "disagree": 0}, "mean_difference": 0.0, "mean_absolute_difference_as_percent_of_the_mean_size": 2.3, "mean_absolute_difference_in_changes_between_members_as_percent_of_their_mean_size": 8.3}, "r²SCAN with spin–orbit coupling against r²SCAN": {"on_each_member's_sign": {"agree": 3, "disagree": 0}, "on_each_pair's_order": {"agree": 3, "disagree": 0}, "mean_difference": -0.0667, "mean_absolute_difference_as_percent_of_the_mean_size": 4.7, "mean_absolute_difference_in_changes_between_members_as_percent_of_their_mean_size": 16.7}}}]}